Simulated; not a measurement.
{"formula": "BaCaGe3", "space_group": "Cmcm", "property": "orbital make-up of the electronic states", "method": {"name": "r²SCAN, with Löwdin's projections of the states", "program": "our DFT code", "known_error": "In our tests on 61 crystals, our DFT code and VASP agreed within 0.05 eV on a centre and 1 point on a share nine times in ten, but another choice of orbitals often changes a share by 10 to 60% of itself, and typically moves a centre by 0.1 eV, or by 0.3 for an early metal's d and 0.7 for a metal's p."}, "notes": ["Our DFT code projects the states on free atoms' orbitals, made orthogonal by Löwdin's method, and our own script averages over energy, so counts and shares are approximate.", "A shell's centre is the mean energy of the middle 80% of its filled states, over all its element's atoms, and its marks are the means around their 10% and 90% points. Its count includes its share of the bonds, so a formally empty shell has one too.", "Energies are from the Fermi level, and states are counted down to −17 eV. A shell may have gaps between its marks, so its centre is a mean and needn't be a level. Weight in a distant band can pull a mark far out, and the centre too.", "Densities of states are of both spins, and are converged to about 5%, except beside narrow peaks and in dips. Those at the Fermi level are averaged over about 0.1 eV, so beside a steep edge they take in its tail.", "The rest of the states lies in shells that aren't named, such as most elements' outer s, or in no orbital, as between the atoms. Most metals' empty p shells aren't projected on, so their neighbours' counts and shares take in part of that weight.", "The empty d shells of Ba and Ca are projected on for the shares, and not for the counts.", "The d shells of Ba and Ca are wide enough to take in part of the neighbours' states, so their weight at the Fermi level can be too high.", "These states are calculated without spin–orbit coupling, which would split Ba 5p."], "structure": {"cell": {"a": 4.706, "b": 28.379, "c": 4.092}, "sites": [["Ba", "4c", 0, 0.0787, 0.25], ["Ca", "4c", 0, 0.7948, 0.25], ["Ge", "4c", 0, 0.3679, 0.25], ["Ge", "4c", 0, 0.4754, 0.25], ["Ge", "4c", 0, 0.6864, 0.25]], "relaxed_in": "r²SCAN", "starting_structure": "a calculated one from the Alexandria database"}, "values": {"filled_shells": {"Ba 5p": {"electrons_per_atom": 6.0, "centre_eV": -13.69, "lower_mark_eV": -13.9, "upper_mark_eV": -13.0}, "Ge 4s": {"electrons_per_atom": 1.6, "centre_eV": -8.21, "lower_mark_eV": -10.4, "upper_mark_eV": -3.7}, "Ge 4p": {"electrons_per_atom": 3.3, "centre_eV": -2.39, "lower_mark_eV": -7.0, "upper_mark_eV": -0.6}}, "states_at_the_fermi_level_per_eV_per_atom": 0.37, "mean_states_per_eV_per_atom_in_ranges_from_the_fermi_level": {"−1.5 to 0 eV": 0.45, "−0.3 to 0 eV": 0.42, "0 to 0.3 eV": 0.32, "0 to 1.5 eV": 0.42}, "shares_at_the_fermi_level_percent": {"Ge 4p": 57, "Ba 5d": 16, "Ca 3d": 16, "Ge 4s": 7, "the rest": 4}, "states_at_the_fermi_level_per_eV_per_atom_of_its_element": {"Ba 5d": 0.31, "Ca 3d": 0.3, "Ge 4s": 0.042, "Ge 4p": 0.35}}, "ground_state": {"method": "r²SCAN", "program": "our DFT code", "energy_above_hull_meV_per_atom": 59, "magnetic_order": "none"}, "notes_on_the_results": {"notes": ["Within 1.5 eV of the Fermi level the density of states, per eV and atom and averaged over about 0.1 eV, is highest (0.72) at +1.35 eV. Within 1.5 eV of the Fermi level it is lowest (0.28) at +0.50 eV."]}, "run_times": {"this_property": ["Our DFT code, r²SCAN single point with density of states, 2 runs (10 atoms, 576 k-points, 3,136-point k-mesh for the density of states): 60 to 68 s each on 16 vCPUs (AMD EPYC).", "Of these, the runs added for the analysis of the shells (methods run: r²SCAN) used 16 vCPU-minutes.", "Of these, the runs added for the analysis of the Fermi level (methods run: r²SCAN) used 18 vCPU-minutes.", "A calculation may also rest on runs that weren't added for it."]}}